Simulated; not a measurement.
{"formula": "NiRuIr3", "space_group": "P2_1/m", "property": "orbital make-up of the electronic states", "method": {"name": "r²SCAN, with Löwdin's projections of the states", "program": "our DFT code", "known_error": "In our tests on 61 crystals, our DFT code and VASP agreed within 0.05 eV on a centre and 1 point on a share nine times in ten, but another choice of orbitals often changes a share by 10 to 60% of itself, and typically moves a centre by 0.1 eV, or by 0.3 for an early metal's d and 0.7 for a metal's p."}, "notes": ["Our DFT code projects the states on free atoms' orbitals, made orthogonal by Löwdin's method, and our own script averages over energy, so counts and shares are approximate.", "A shell's centre is the mean energy of the middle 80% of its filled states, over all its element's atoms, and its marks are the means around their 10% and 90% points. Its count includes its share of the bonds, so a formally empty shell has one too.", "Energies are from the Fermi level, and states are counted down to −12 eV. A shell may have gaps between its marks, so its centre is a mean and needn't be a level. Weight in a distant band can pull a mark far out, and the centre too.", "Densities of states are of both spins, and are converged to about 5%, except beside narrow peaks and in dips. Those at the Fermi level are averaged over about 0.1 eV, so beside a steep edge they take in its tail.", "The rest of the states lies in shells that aren't named, such as most elements' outer s, or in no orbital, as between the atoms. Most metals' empty p shells aren't projected on, so their neighbours' counts and shares take in part of that weight.", "These states are calculated without spin–orbit coupling, which would split Ir 5d."], "caution": "The crystal's structure or ground state is in some doubt; see the notes after the results.", "structure": {"cell": {"a": 4.665, "b": 4.296, "c": 7.104, "beta": 109.11}, "sites": [["Ni", "2e", 0.2376, 0.25, 0.3017], ["Ru", "2e", 0.4413, 0.25, 0.6982], ["Ir", "2e", 0.0283, 0.25, 0.8957], ["Ir", "2e", 0.6334, 0.25, 0.1023], ["Ir", "2e", 0.8293, 0.25, 0.5029]], "relaxed_in": "r²SCAN", "starting_structure": "a calculated one from the Alexandria database"}, "values": {"filled_shells": {"Ni 3d": {"electrons_per_atom": 8.8, "centre_eV": -2.25, "lower_mark_eV": -4.5, "upper_mark_eV": -0.6}, "Ru 4d": {"electrons_per_atom": 7.2, "centre_eV": -3.48, "lower_mark_eV": -6.5, "upper_mark_eV": -0.7}, "Ir 5d": {"electrons_per_atom": 7.8, "centre_eV": -3.98, "lower_mark_eV": -6.7, "upper_mark_eV": -0.9}}, "states_at_the_fermi_level_per_eV_per_atom": 1.19, "mean_states_per_eV_per_atom_in_ranges_from_the_fermi_level": {"−1.5 to 0 eV": 1.01, "−0.3 to 0 eV": 1.21, "0 to 0.3 eV": 1.14, "0 to 1.5 eV": 1.08}, "shares_at_the_fermi_level_percent": {"Ir 5d": 52, "Ni 3d": 22, "Ru 4d": 22, "the rest": 5}, "states_at_the_fermi_level_per_eV_per_atom_of_its_element": {"Ni 3d": 1.29, "Ru 4d": 1.29, "Ir 5d": 1.03}}, "ground_state": {"method": "r²SCAN", "program": "our DFT code", "energy_above_hull_meV_per_atom": 83, "magnetic_order": "ferromagnetic", "kind_of_order_is_decided_in_this_method": false}, "notes_on_the_results": {"notes": ["Within 1.5 eV of the Fermi level the density of states, per eV and atom and averaged over about 0.1 eV, is highest (1.26) at +0.90 eV. Within 1.5 eV of the Fermi level it is lowest (0.43) at the upper end of that range.", "The remaining notes are on the crystal's structure and ground state.", "The magnetic order is undecided, since the lowest states are too close to rank with confidence. DFT often gives a metal weak moments that the real one lacks, so this one's may not be real."]}, "run_times": {"this_property": ["Our DFT code, r²SCAN single point with density of states (10 atoms, 384 k-points, 2,250-point k-mesh for the density of states, spin-polarised): 4.3 min on 16 vCPUs (Intel Xeon)."]}}